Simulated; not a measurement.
{"material": "amorphous SiO₂/largely crystalline HfO₂ with an oxide layer of 75% B and 25% Ag", "family": "dipole layers between amorphous silica and largely crystalline hafnia", "design": {"dopant": "Ag", "codopant": "B", "share": 75}, "added_cations_1e14_per_cm2": {"Ag": 1.81, "B": 5.44}, "method": "Learned potentials made this structure. NEP89 quenched the two films, and PET-MAD relaxed them, and then, with every mass set to 25 u, melted the middle of the stack at 5000 K, held it at 3200 K for 4.5 ps, cooled it to 1400 K in 9 ps and then to 100 K, and relaxed it. r²SCAN at 500 eV (PAW, Γ point, dipole correction) then relaxed it for up to 12 steps, towards 0.12 eV/Å. Atoms tagged 0 stayed where the potentials put them, and those tagged 2 moved as one body. The undoped stacks' and crystalline oxides' values were calculated beforehand in the DFT code, with the same PAW files. A threshold shift is the vacuum step of a blank, which is the same stack with a layer of HfO₂, less this stack's.", "check_against_measurements": "This method missed its check: for six elements, differences between mean shifts were 0.32 V off, where 0.25 was allowed and predicting no change gives 0.44. That supports a large change's direction, and not its size. The other quantities are unchecked. No measured shift was compared for Ag. No measured shift was compared for B.", "limits": "There is no silicon channel, gate metal or fixed charge, and the layer was put at the interface by hand. The potentials have no explicit long-range electrostatics. PET-MAD's energies favour large dipoles more than r²SCAN's do, so it probably exaggerates differences between layers. The slab's free faces can set its gap. The melt's height is fixed by an assumed volume for each oxide, which the added thickness mostly repeats.", "note": "This is one small glass. Its step scatters from glass to glass by 0.6 to 1.2 V, depending on the layer, so only the mean of many is a prediction. A state's shares are as the DFT code divides it among the atoms, and another division would give other shares.", "zero_of_the_shifts": "The blank only adds HfO₂ to HfO₂, which should shift nothing, yet its vacuum step lies 0.26 ± 0.05 V from that of the stack with no layer, for an unknown cause. So the zero of these shifts is unsure by about that much, and those from the blank were mostly more negative than the measured ones.", "threshold_shift_of_all_cells_V": {"mean": -0.613, "standard_error": 0.095, "cells": 127, "mean_from_the_stack_with_no_layer": -0.352}, "r2SCAN": {"vacuum_step_hafnia_less_silica_eV": 0.427, "slab_gap_eV": 3.27, "highest_filled_state_shares": {"Si": 0.0, "O": 0.38, "Hf": 0.03, "B": 0.0, "Ag": 0.59}, "lowest_empty_state_shares": {"Si": 0.14, "O": 0.59, "Hf": 0.0, "B": 0.0, "Ag": 0.26}, "threshold_shift_V": -1.907, "largest_force_left_eV_per_angstrom": 0.078, "dopants": {"Ag": {"effective_coordination_number": 3.85, "oxygen_bond_angstrom": 2.285, "share_of_its_oxygens_on_Si": 0.78, "share_of_its_oxygens_on_Hf": 0.22}, "B": {"effective_coordination_number": 3.11, "oxygen_bond_angstrom": 1.385, "share_of_its_oxygens_on_Si": 0.44, "share_of_its_oxygens_on_Hf": 0.61}}, "Si_O_Si_bridges": 40, "oxygens_on_one_Si": 16, "O_O_bonds": 0}, "structure_from_the_learned_potentials": {"cell_angstrom": [10.5, 10.5, 29.0], "elements": "Si O Si O O O O O O Si O O Si O O O Si O O O Si O O O Si O O O O O Si O Si Si Si Si Si Si O O O O O Si Si O O O Si O O Si O Si Si O O Si O Si O O O O Si O O O O O Si O O Hf O O O O O O O O Hf Hf O Hf O O Hf O O O O O O O O O Hf Hf Hf Hf Hf Hf Hf O Hf O O O O O Hf Hf Hf Hf O O O Hf O O O Hf O O O Hf O O O O O Hf Hf O O O O Hf O Hf O O O O O B O O Ag B O B Ag B B O O O B O", "tags": "001010011000010001111111000001010000111000110110110101100110010001101110211221221112112121212112221212111221111211212211222211222212122112121221111111111111111111", "positions_angstrom": [[4.132, 8.754, 6.079], [2.688, 8.373, 5.377], [8.646, 7.572, 11.583], [7.721, 10.191, 6.44], [8.694, 9.085, 12.088], [3.812, 10.216, 6.687], [1.936, 1.716, 6.198], [4.857, 1.376, 10.08], [4.132, 7.673, 13.025], [5.612, 3.394, 6.791], [0.353, 2.418, 8.287], [10.269, 0.332, 6.794], [8.254, 7.881, 8.615], [9.436, 2.646, 10.463], [8.756, 3.938, 8.05], [3.432, 5.638, 8.497], [9.342, 2.672, 8.881], [2.467, 10.483, 10.716], [2.122, 6.179, 12.206], [6.649, 2.886, 10.943], [2.924, 7.571, 12.0], [2.676, 2.434, 11.074], [4.513, 9.396, 15.279], [1.272, 6.05, 9.752], [0.407, 1.832, 6.749], [3.043, 1.366, 8.467], [9.001, 9.326, 8.597], [4.945, 4.82, 6.368], [0.233, 7.231, 5.699], [10.162, 7.014, 11.529], [9.237, 6.753, 6.137], [3.262, 7.641, 10.357], [8.638, 3.799, 6.423], [2.546, 6.866, 9.122], [3.883, 5.871, 6.942], [1.753, 7.31, 6.225], [0.797, 5.928, 11.317], [5.954, 3.383, 16.521], [6.11, 9.232, 13.227], [9.83, 2.774, 5.922], [2.514, 5.866, 6.047], [5.71, 3.415, 8.395], [3.165, 0.439, 13.28], [0.482, 1.701, 13.893], [7.04, 8.724, 6.221], [0.023, 6.444, 15.412], [9.35, 5.248, 13.743], [8.46, 1.379, 8.403], [5.481, 2.908, 9.908], [0.603, 0.435, 12.828], [4.424, 7.41, 6.967], [6.639, 5.888, 15.167], [5.634, 8.903, 5.417], [9.601, 3.466, 11.846], [2.007, 10.323, 12.299], [9.16, 6.843, 7.76], [8.917, 5.226, 5.71], [3.247, 1.228, 10.073], [7.986, 7.406, 10.1], [3.354, 1.25, 6.898], [6.888, 8.104, 7.743], [0.354, 4.415, 11.514], [7.098, 3.296, 6.126], [4.581, 2.198, 6.387], [8.854, 0.055, 7.553], [1.882, 8.732, 12.393], [7.317, 3.228, 17.408], [1.863, 7.658, 7.844], [8.188, 4.241, 12.078], [4.422, 3.042, 12.693], [5.068, 8.415, 14.143], [8.114, 7.74, 5.474], [9.294, 1.573, 23.568], [7.788, 10.063, 13.542], [8.317, 5.066, 19.902], [6.485, 1.571, 23.619], [9.295, 5.075, 23.566], [0.481, 6.65, 18.175], [1.555, 3.322, 21.807], [4.05, 8.572, 23.57], [5.384, 8.603, 19.865], [1.957, 2.394, 13.904], [9.765, 7.945, 16.463], [0.089, 10.32, 23.195], [7.812, 8.494, 19.925], [3.614, 3.279, 19.091], [4.045, 1.578, 23.564], [2.836, 8.605, 20.041], [7.922, 1.572, 22.096], [2.052, 2.789, 17.786], [4.086, 6.821, 21.61], [3.297, 1.534, 19.967], [9.3, 8.574, 23.569], [5.424, 4.313, 19.363], [8.432, 10.042, 17.502], [4.042, 5.075, 23.57], [6.484, 5.071, 23.62], [4.08, 3.329, 21.61], [6.432, 3.014, 12.963], [5.339, 6.822, 23.195], [5.031, 0.615, 16.185], [2.673, 5.073, 22.094], [7.252, 3.488, 19.353], [9.365, 6.902, 19.418], [4.412, 6.546, 19.494], [6.805, 3.322, 21.806], [0.092, 6.822, 23.191], [5.838, 4.98, 16.218], [7.782, 6.617, 12.545], [0.079, 0.959, 18.595], [0.762, 9.183, 16.802], [9.331, 3.321, 21.612], [1.756, 8.3, 18.361], [1.361, 1.006, 17.101], [7.922, 5.072, 22.095], [4.106, 10.209, 19.469], [9.334, 10.321, 21.611], [1.235, 5.073, 23.617], [5.878, 2.498, 15.141], [9.166, 10.431, 19.358], [1.234, 1.571, 23.623], [6.491, 8.574, 23.621], [6.808, 10.321, 21.803], [5.334, 3.322, 23.193], [5.374, 0.181, 18.03], [3.333, 7.102, 17.98], [6.81, 6.824, 21.809], [5.342, 10.32, 23.194], [1.558, 10.323, 21.807], [4.085, 10.319, 21.612], [5.799, 7.194, 14.91], [9.334, 6.824, 21.609], [8.768, 9.294, 15.259], [2.677, 8.573, 22.095], [2.671, 1.573, 22.096], [2.957, 5.044, 19.893], [8.508, 7.324, 17.77], [1.561, 6.824, 21.801], [6.988, 0.155, 15.618], [0.085, 3.321, 23.196], [9.887, 2.628, 13.177], [7.926, 8.572, 22.096], [1.241, 8.571, 23.618], [6.352, 6.784, 18.947], [2.708, 10.2, 17.982], [7.461, 1.395, 13.082], [10.405, 8.732, 19.494], [9.402, 5.937, 14.877], [3.134, 1.207, 15.562], [4.723, 2.728, 17.364], [1.186, 4.71, 17.663], [6.554, 7.991, 19.507], [8.188, 6.325, 15.483], [3.766, 3.205, 11.538], [1.983, 3.823, 9.137], [8.108, 5.327, 13.022], [2.839, 1.39, 14.247], [7.917, 1.587, 19.921], [0.188, 1.267, 15.413], [6.896, 4.884, 13.866], [8.034, 10.059, 16.231], [4.32, 3.941, 10.492]]}, "structure_after_r2SCAN": {"cell_angstrom": [10.5, 10.5, 29.0], "elements": "Si O Si O O O O O O Si O O Si O O O Si O O O Si O O O Si O O O O O Si O Si Si Si Si Si Si O O O O O Si Si O O O Si O O Si O Si Si O O Si O Si O O O O Si O O O O O Si O O Hf O O O O O O O O Hf Hf O Hf O O Hf O O O O O O O O O Hf Hf Hf Hf Hf Hf Hf O Hf O O O O O Hf Hf Hf Hf O O O Hf O O O Hf O O O Hf O O O O O Hf Hf O O O O Hf O Hf O O O O O B O O Ag B O B Ag B B O O O B O", "tags": "001010011000010001111111000001010000111000110110110101100110010001101110211221221112112121212112221212111221111211212211222211222212122112121221111111111111111111", "positions_angstrom": [[4.132, 8.754, 6.079], [2.688, 8.373, 5.377], [8.721, 7.601, 11.561], [7.721, 10.191, 6.44], [8.808, 9.13, 11.997], [3.812, 10.216, 6.687], [1.936, 1.716, 6.198], [4.887, 1.418, 10.078], [4.248, 7.772, 12.965], [5.612, 3.394, 6.791], [0.353, 2.418, 8.287], [10.269, 0.332, 6.794], [8.254, 7.881, 8.615], [9.492, 2.677, 10.459], [8.756, 3.938, 8.05], [3.432, 5.638, 8.497], [9.342, 2.672, 8.881], [2.482, 10.521, 10.713], [2.207, 6.217, 12.212], [6.721, 2.975, 10.897], [3.002, 7.617, 11.996], [2.733, 2.468, 11.083], [4.684, 9.51, 15.22], [1.301, 6.037, 9.767], [0.407, 1.832, 6.749], [3.043, 1.366, 8.467], [9.001, 9.326, 8.597], [4.945, 4.82, 6.368], [0.233, 7.231, 5.699], [10.235, 7.036, 11.513], [9.237, 6.753, 6.137], [3.276, 7.663, 10.334], [8.638, 3.799, 6.423], [2.546, 6.866, 9.122], [3.883, 5.871, 6.942], [1.753, 7.31, 6.225], [0.868, 5.946, 11.35], [6.333, 3.416, 16.486], [6.324, 9.194, 13.242], [9.83, 2.774, 5.922], [2.514, 5.866, 6.047], [5.71, 3.415, 8.395], [3.297, 0.504, 13.204], [0.64, 1.797, 13.915], [7.04, 8.724, 6.221], [0.13, 6.726, 15.193], [9.429, 5.307, 13.761], [8.46, 1.379, 8.403], [5.514, 2.95, 9.92], [0.712, 0.467, 12.917], [4.424, 7.41, 6.967], [6.764, 5.967, 15.172], [5.634, 8.903, 5.417], [9.678, 3.482, 11.858], [2.089, 10.358, 12.318], [9.16, 6.843, 7.76], [8.917, 5.226, 5.71], [3.279, 1.256, 10.078], [8.023, 7.396, 10.097], [3.354, 1.25, 6.898], [6.888, 8.104, 7.743], [0.438, 4.426, 11.537], [7.098, 3.296, 6.126], [4.581, 2.198, 6.387], [8.854, 0.055, 7.553], [1.958, 8.768, 12.415], [7.764, 3.244, 17.243], [1.863, 7.658, 7.844], [8.28, 4.274, 12.092], [4.515, 3.057, 12.694], [5.195, 8.46, 14.124], [8.114, 7.74, 5.474], [9.81, 1.73, 23.49], [7.958, 10.129, 13.472], [8.839, 5.234, 19.773], [7.001, 1.727, 23.54], [9.811, 5.232, 23.488], [0.912, 6.879, 17.998], [2.071, 3.478, 21.729], [4.566, 8.728, 23.491], [5.89, 8.849, 19.805], [2.106, 2.484, 13.784], [10.121, 8.201, 16.389], [0.605, 10.476, 23.117], [8.277, 8.562, 19.845], [4.16, 3.431, 19.081], [4.561, 1.734, 23.486], [3.35, 8.709, 19.899], [8.439, 1.729, 22.017], [2.494, 3.009, 17.774], [4.602, 6.977, 21.531], [3.741, 1.69, 19.906], [9.817, 8.73, 23.491], [6.065, 3.989, 19.301], [8.825, 10.175, 17.388], [4.558, 5.232, 23.492], [7.0, 5.228, 23.542], [4.596, 3.485, 21.531], [6.546, 3.068, 12.956], [5.855, 6.978, 23.117], [5.285, 0.709, 16.146], [3.19, 5.23, 22.015], [7.908, 3.541, 19.205], [9.825, 7.021, 19.312], [4.68, 6.986, 19.383], [7.321, 3.479, 21.728], [0.608, 6.979, 23.113], [6.106, 5.018, 16.283], [7.87, 6.658, 12.535], [0.491, 1.118, 18.526], [1.173, 9.404, 16.641], [9.847, 3.477, 21.534], [2.147, 8.571, 18.19], [1.773, 1.289, 17.051], [8.438, 5.229, 22.017], [4.561, 10.404, 19.392], [9.85, 10.477, 21.533], [1.752, 5.229, 23.538], [6.181, 2.582, 15.068], [9.607, 10.546, 19.27], [1.751, 1.728, 23.544], [7.008, 8.73, 23.543], [7.325, 10.478, 21.725], [5.851, 3.479, 23.115], [5.816, 0.27, 17.947], [3.684, 7.376, 17.758], [7.326, 6.98, 21.73], [5.858, 10.477, 23.115], [2.074, 10.479, 21.729], [4.601, 10.475, 21.534], [5.794, 7.185, 14.918], [9.851, 6.98, 21.531], [9.084, 9.485, 15.135], [3.194, 8.73, 22.017], [3.187, 1.729, 22.018], [3.575, 5.266, 19.767], [8.919, 7.451, 17.688], [2.077, 6.98, 21.723], [7.232, 0.222, 15.562], [0.601, 3.477, 23.117], [9.984, 2.64, 13.181], [8.443, 8.729, 22.018], [1.758, 8.727, 23.54], [6.65, 6.902, 18.937], [3.156, 10.458, 17.873], [7.53, 1.416, 12.932], [10.87, 8.898, 19.382], [9.488, 6.141, 14.807], [3.422, 1.417, 15.429], [5.087, 2.731, 17.279], [1.652, 4.93, 17.648], [6.988, 8.107, 19.466], [8.283, 6.506, 15.426], [3.829, 3.237, 11.559], [1.975, 3.814, 9.213], [8.196, 5.375, 13.038], [3.039, 1.52, 14.131], [8.43, 1.676, 19.846], [0.444, 1.496, 15.47], [6.987, 4.955, 13.863], [8.348, 10.205, 16.141], [4.358, 3.984, 10.508]]}, "run_times": ["melt and quench of 2 cells with the learned potential PET-MAD, 64 runs (162 atoms): 2,825 to 5,617 s each on 4 vCPUs (AMD EPYC, Intel Xeon).", "r²SCAN relaxation, 127 runs (162 atoms): 125 to 1,172 s each on 16 vCPUs (AMD EPYC, Intel Xeon).", "HSE06 single point, 4 runs (162 atoms): 470 to 717 s each on 16 vCPUs (AMD EPYC, Intel Xeon)."]}